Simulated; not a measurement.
{"material": "amorphous Hf₀.₇Si₀.₃O₂ on InGaSb₂", "family": "amorphous insulators on silicon, germanium and other cubic channels", "design": {"channel": "InGaSb2", "host": "Hf", "guest": "Si", "share": 0.3, "nitrogen": 0}, "what": "one periodic stack of amorphous Hf₀.₇Si₀.₃O₂ and InGaSb₂(001), with two interfaces", "formula": "Ga24Hf40In24O126Sb40Si17", "method": "A stack is periodic, with two abrupt interfaces on InGaSb₂(001), and has no native oxide, interlayer, hydrogen or fixed charge. Both of the channel's faces end in Ga and In. The insulator has just enough extra anions to take the electrons of the faces' cut bonds. The channel is an unstrained, ordered cell of eight atoms, and not a random alloy. The insulator was melted and quenched between the faces by the learned potential PET-MAD, with every mass set to 25 u, under restraints that keep the channel whole, its back bonds free of anions, the anions apart and the film unpolarised. Then r²SCAN relaxed it for up to about eight steps at one k-point, with the channel's inner planes held, and lined up the two sides by the potentials at their atoms. The insulator's edges are medians over 6 cells of the glass alone, which PET-MAD quenched and r²SCAN relaxed. They are from PBE0 with 1/ε∞ of exact exchange, in one snapshot of PET-MAD's zero-point and 300 K vibrations. The channel's edges are HSE06's at r²SCAN's lattice, with the valence edge raised as spin–orbit coupling raises r²SCAN's. The code is our DFT code, but for the channel's lattice and spin–orbit shift and the glass's ε∞, which are VASP's.", "check_against_measurements": {"summary": "This method failed its check, against internal photoemission from one group on 12 channels and photoemission from seven groups on silicon. Between channels, a change in the insulator's conduction edge over the channel's valence edge was 0.68 eV off (root mean square), where 0.5 was allowed and predicting no change gives 0.70. A change of insulator was 0.69 eV off for electrons, against 0.64, and 0.87 for holes, against 0.92. Without silica, both were about twice as far off as predicting no change. Against internal photoemission, the conduction edges of insulators other than silica lay 0.5 eV too low on silicon, on average, and 0.5 eV too high on germanium. Barriers for holes were 0.7 eV too high on average, and Al₂O₃'s and HfO₂'s on silicon 0.9 to 2.3 eV too high. Nine of the alloy channels weren't compared, SiGe among them. The channel's gap, which the barrier for electrons subtracts, is unchecked, as are the density, the permittivity and the bonds.", "properties": {}}, "caveats": ["The potential feels no long-range field, and it sets where the ions near the interface end up, and so the interface's dipole. Melting eight pairs again in r²SCAN moved their mean barriers by up to 0.7 eV, and the standard errors leave that out.", "A stack has a gap if r²SCAN gives it over 0.3 eV at its one k-point. The others are averaged in, and the mean is unsound if they are the majority.", "By our own rule, a cell is partly crystallised if its cations' strongest Bragg peak is over half a perfect crystal's. Glassy ones have 0.15 to 0.4 of it, and some lie between.", "The hybrid's gaps of these glasses can miss those of real films by about 2 eV either way. Silica's is 9.9 eV against a measured 8.9 (Afanas'ev and Stesmans, 2000)."], "caution": "Some of these results are doubtful; see the notes after them.", "this_stack": {"electron_barrier_ev": 3.516, "hole_barrier_ev": 3.265, "r2scan_gap_at_one_k_point_ev": 1.002}, "mean_of_all_stacks": {"electron_barrier_ev": 3.314, "hole_barrier_ev": 3.467, "percent_with_a_gap": 90.0}, "partly_crystallised": false, "strongest_bragg_peak_of_the_cations": 0.16, "mean_atom_of_the_channel_faces": {"bonds_to_insulator_anions": 2.125, "bonds_to_insulator_cations": 0.062, "bonds_along_the_face": 0.0, "share_with_under_four_bonds": 0.125}, "largest_force_left_ev_angstrom": 0.074, "quench_ps": 13.8, "structure_from_learned_potential": {"lattice_angstrom": [[12.697, 0.0, 0.0], [0.0, 12.697, 0.0], [0.0, 0.0, 34.504]], "sites_fractional": [["Ga", 0.9876, 0.9869, 0.4583], ["In", 0.2928, 0.2672, 0.4543], ["Ga", 0.0361, 0.5488, 0.4542], ["In", 0.2661, 0.7745, 0.4682], ["Ga", 0.5119, 0.9728, 0.4621], ["In", 0.6921, 0.2084, 0.4514], ["Ga", 0.5113, 0.4955, 0.4484], ["In", 0.7096, 0.6728, 0.4806], ["Sb", 0.1202, 0.3747, 0.4181], ["Sb", 0.3954, 0.1119, 0.4118], ["Sb", 0.1172, 0.8699, 0.4163], ["Sb", 0.3867, 0.6397, 0.4155], ["Sb", 0.6174, 0.3671, 0.4032], ["Sb", 0.8761, 0.1232, 0.4168], ["Sb", 0.6302, 0.8442, 0.4205], ["Sb", 0.8752, 0.6367, 0.4168], ["Ga", 0.0017, 0.2517, 0.3699], ["In", 0.2469, 0.001, 0.3688], ["Ga", 0.9952, 0.7478, 0.3682], ["In", 0.2535, 0.5038, 0.3707], ["Ga", 0.4912, 0.2429, 0.3643], ["In", 0.7433, 0.9887, 0.3705], ["Ga", 0.5036, 0.753, 0.3683], ["In", 0.7597, 0.5059, 0.3671], ["Sb", 0.1164, 0.125, 0.322], ["Sb", 0.3836, 0.375, 0.322], ["Sb", 0.1164, 0.625, 0.322], ["Sb", 0.3836, 0.875, 0.322], ["Sb", 0.6164, 0.125, 0.322], ["Sb", 0.8836, 0.375, 0.322], ["Sb", 0.6164, 0.625, 0.322], ["Sb", 0.8836, 0.875, 0.322], ["Ga", 0.0, 0.0, 0.276], ["In", 0.25, 0.25, 0.276], ["Ga", 0.0, 0.5, 0.276], ["In", 0.25, 0.75, 0.276], ["Ga", 0.5, 0.0, 0.276], ["In", 0.75, 0.25, 0.276], ["Ga", 0.5, 0.5, 0.276], ["In", 0.75, 0.75, 0.276], ["Sb", 0.1164, 0.375, 0.23], ["Sb", 0.3836, 0.125, 0.23], ["Sb", 0.1164, 0.875, 0.23], ["Sb", 0.3836, 0.625, 0.23], ["Sb", 0.6164, 0.375, 0.23], ["Sb", 0.8836, 0.125, 0.23], ["Sb", 0.6164, 0.875, 0.23], ["Sb", 0.8836, 0.625, 0.23], ["Ga", 0.0, 0.25, 0.184], ["In", 0.25, 0.0, 0.184], ["Ga", 0.0, 0.75, 0.184], ["In", 0.25, 0.5, 0.184], ["Ga", 0.5, 0.25, 0.184], ["In", 0.75, 0.0, 0.184], ["Ga", 0.5, 0.75, 0.184], ["In", 0.75, 0.5, 0.184], ["Sb", 0.1164, 0.125, 0.138], ["Sb", 0.3836, 0.375, 0.138], ["Sb", 0.1164, 0.625, 0.138], ["Sb", 0.3836, 0.875, 0.138], ["Sb", 0.6164, 0.125, 0.138], ["Sb", 0.8836, 0.375, 0.138], ["Sb", 0.6164, 0.625, 0.138], ["Sb", 0.8836, 0.875, 0.138], ["Ga", 0.9999, 0.0022, 0.0919], ["In", 0.2487, 0.2501, 0.0896], ["Ga", 0.9982, 0.4994, 0.0922], ["In", 0.2354, 0.7657, 0.0945], ["Ga", 0.5042, 0.9945, 0.0915], ["In", 0.7561, 0.2502, 0.0885], ["Ga", 0.4995, 0.5016, 0.0957], ["In", 0.7591, 0.7407, 0.0887], ["Sb", 0.1047, 0.3686, 0.0445], ["Sb", 0.3829, 0.1128, 0.0447], ["Sb", 0.1134, 0.8813, 0.0425], ["Sb", 0.3716, 0.6274, 0.0592], ["Sb", 0.6262, 0.4079, 0.0467], ["Sb", 0.892, 0.1185, 0.0425], ["Sb", 0.6096, 0.8636, 0.0429], ["Sb", 0.8805, 0.6012, 0.0425], ["Ga", 0.0122, 0.2356, 0.9913], ["In", 0.2769, 0.9644, 0.9933], ["Ga", 0.026, 0.7109, 0.0049], ["In", 0.2411, 0.5106, 0.0109], ["Ga", 0.5345, 0.2387, 0.0204], ["In", 0.7618, 0.9755, 0.0001], ["Ga", 0.4608, 0.7443, 0.0061], ["In", 0.6823, 0.5538, 0.9842], ["O", 0.3653, 0.6469, 0.925], ["Si", 0.3743, 0.0883, 0.8362], ["Hf", 0.0876, 0.5224, 0.8779], ["O", 0.0176, 0.5268, 0.5115], ["O", 0.8994, 0.7034, 0.782], ["O", 0.5003, 0.3237, 0.7882], ["O", 0.0082, 0.7423, 0.6211], ["O", 0.3179, 0.2818, 0.5163], ["Si", 0.6205, 0.2933, 0.7764], ["Hf", 0.6736, 0.4137, 0.5275], ["Si", 0.0579, 0.1925, 0.5913], ["O", 0.0553, 0.0113, 0.8002], ["O", 0.0829, 0.6613, 0.698], ["O", 0.0412, 0.2641, 0.7894], ["O", 0.6007, 0.2659, 0.5744], ["O", 0.8356, 0.1114, 0.7877], ["O", 0.0717, 0.4781, 0.824], ["O", 0.7566, 0.6914, 0.9718], ["O", 0.226, 0.0754, 0.5386], ["Si", 0.8951, 0.5603, 0.5243], ["O", 0.1774, 0.9015, 0.6009], ["O", 0.5742, 0.046, 0.5863], ["O", 0.0859, 0.9549, 0.6771], ["O", 0.6438, 0.2839, 0.7297], ["O", 0.3392, 0.8983, 0.6585], ["O", 0.1303, 0.12, 0.8983], ["Hf", 0.6323, 0.8853, 0.5527], ["O", 0.9884, 0.1346, 0.5572], ["Hf", 0.9666, 0.7351, 0.7309], ["Hf", 0.6874, 0.0093, 0.6282], ["O", 0.1072, 0.497, 0.746], ["Si", 0.2046, 0.2721, 0.6939], ["O", 0.6935, 0.7249, 0.7297], ["Hf", 0.8449, 0.3736, 0.9188], ["O", 0.5497, 0.9979, 0.6672], ["O", 0.7088, 0.2637, 0.9218], ["Hf", 0.207, 0.648, 0.7409], ["O", 0.4491, 0.5414, 0.6132], ["O", 0.2929, 0.3543, 0.6774], ["O", 0.7849, 0.384, 0.5819], ["O", 0.9533, 0.934, 0.9011], ["Si", 0.7339, 0.8726, 0.8282], ["Si", 0.3302, 0.7705, 0.6704], ["O", 0.4585, 0.5005, 0.6845], ["Si", 0.4906, 0.5932, 0.6531], ["O", 0.4407, 0.7088, 0.6639], ["O", 0.2877, 0.4758, 0.5304], ["O", 0.2862, 0.762, 0.7136], ["O", 0.3405, 0.0717, 0.6121], ["Hf", 0.8604, 0.0258, 0.555], ["O", 0.1684, 0.8553, 0.9264], ["O", 0.689, 0.9654, 0.8013], ["Hf", 0.405, 0.4888, 0.7942], ["O", 0.6991, 0.5206, 0.7262], ["O", 0.516, 0.4927, 0.9211], ["Si", 0.6766, 0.1661, 0.9492], ["Hf", 0.0207, 0.8574, 0.8047], ["Hf", 0.5869, 0.1306, 0.5339], ["O", 0.7005, 0.3789, 0.7942], ["O", 0.5791, 0.1133, 0.9255], ["O", 0.0872, 0.3281, 0.6919], ["O", 0.2019, 0.8774, 0.5293], ["O", 0.3701, 0.1066, 0.7896], ["O", 0.6777, 0.2609, 0.5085], ["O", 0.6283, 0.4673, 0.8581], ["O", 0.3112, 0.9863, 0.8529], ["Hf", 0.4553, 0.9578, 0.621], ["O", 0.401, 0.4077, 0.4686], ["O", 0.5211, 0.9542, 0.5184], ["O", 0.155, 0.624, 0.4696], ["O", 0.0053, 0.7021, 0.8485], ["O", 0.8109, 0.3708, 0.8603], ["O", 0.9628, 0.9287, 0.5838], ["O", 0.115, 0.0829, 0.6068], ["O", 0.285, 0.6984, 0.5236], ["O", 0.7471, 0.1013, 0.8698], ["Hf", 0.7483, 0.6452, 0.6846], ["O", 0.3707, 0.4146, 0.7426], ["O", 0.9256, 0.287, 0.9559], ["Hf", 0.7238, 0.3929, 0.6913], ["O", 0.7709, 0.077, 0.9509], ["O", 0.5322, 0.5765, 0.7838], ["O", 0.6445, 0.1822, 0.9943], ["O", 0.8661, 0.8622, 0.828], ["O", 0.4172, 0.4665, 0.8546], ["O", 0.9626, 0.7542, 0.9577], ["O", 0.9001, 0.8072, 0.6838], ["Hf", 0.3525, 0.9765, 0.5285], ["Si", 0.7145, 0.0784, 0.7818], ["O", 0.8942, 0.3794, 0.7121], ["Si", 0.834, 0.756, 0.945], ["O", 0.1074, 0.8738, 0.8545], ["O", 0.0431, 0.5066, 0.6468], ["O", 0.7938, 0.8784, 0.9503], ["O", 0.3598, 0.4848, 0.9716], ["O", 0.2216, 0.2614, 0.7412], ["Hf", 0.2392, 0.7212, 0.944], ["Hf", 0.2522, 0.7799, 0.5747], ["O", 0.6549, 0.1545, 0.6517], ["O", 0.6533, 0.7563, 0.5265], ["Hf", 0.3694, 0.2438, 0.7632], ["O", 0.1569, 0.2624, 0.5783], ["O", 0.574, 0.1083, 0.4736], ["O", 0.2638, 0.5538, 0.6971], ["O", 0.7857, 0.6989, 0.6283], ["O", 0.7825, 0.1181, 0.594], ["O", 0.8556, 0.7279, 0.8988], ["O", 0.718, 0.0201, 0.5272], ["O", 0.6246, 0.3708, 0.643], ["O", 0.7985, 0.4999, 0.6568], ["O", 0.9766, 0.978, 0.5102], ["Hf", 0.1376, 0.3862, 0.7869], ["O", 0.5217, 0.6302, 0.9756], ["O", 0.585, 0.8665, 0.6097], ["O", 0.8033, 0.2742, 0.6632], ["O", 0.8117, 0.4696, 0.5105], ["O", 0.6168, 0.6055, 0.6545], ["Si", 0.3777, 0.3965, 0.5153], ["O", 0.4954, 0.0877, 0.8505], ["O", 0.8883, 0.5764, 0.5707], ["Hf", 0.1008, 0.9824, 0.5568], ["Hf", 0.9837, 0.1279, 0.7762], ["Hf", 0.2076, 0.0146, 0.6464], ["O", 0.7041, 0.7509, 0.8157], ["O", 0.2924, 0.5888, 0.7842], ["Hf", 0.6077, 0.1707, 0.8737], ["O", 0.1345, 0.174, 0.9751], ["O", 0.6333, 0.5081, 0.5729], ["O", 0.1555, 0.6429, 0.5779], ["Hf", 0.7265, 0.2627, 0.6106], ["Si", 0.7346, 0.4372, 0.8341], ["O", 0.311, 0.1893, 0.8528], ["O", 0.9659, 0.4722, 0.9044], ["O", 0.829, 0.9712, 0.655], ["Si", 0.4366, 0.5616, 0.9481], ["O", 0.3852, 0.8728, 0.5737], ["Hf", 0.1783, 0.5792, 0.5253], ["O", 0.644, 0.1796, 0.7991], ["O", 0.1003, 0.7557, 0.7675], ["O", 0.3481, 0.8126, 0.9798], ["Hf", 0.6735, 0.6228, 0.7715], ["Hf", 0.1897, 0.9801, 0.8871], ["O", 0.959, 0.122, 0.7161], ["Hf", 0.9497, 0.2518, 0.6808], ["Hf", 0.0046, 0.4925, 0.7012], ["Hf", 0.9449, 0.9641, 0.6966], ["O", 0.6182, 0.5256, 0.4847], ["O", 0.2028, 0.4262, 0.8869], ["O", 0.2541, 0.7243, 0.6355], ["O", 0.4449, 0.1878, 0.7183], ["O", 0.3871, 0.3076, 0.5979], ["O", 0.266, 0.0433, 0.9406], ["O", 0.1601, 0.6547, 0.9883], ["O", 0.7751, 0.553, 0.818], ["O", 0.3626, 0.9243, 0.4743], ["O", 0.5018, 0.3076, 0.8823], ["Hf", 0.5094, 0.401, 0.5981], ["O", 0.7579, 0.472, 0.9443], ["O", 0.1316, 0.6599, 0.907], ["Hf", 0.579, 0.1287, 0.7006], ["O", 0.6802, 0.0667, 0.737], ["O", 0.2801, 0.2554, 0.926], ["O", 0.7081, 0.89, 0.8732], ["O", 0.4899, 0.4069, 0.5368], ["Hf", 0.1093, 0.6423, 0.6368], ["O", 0.8916, 0.604, 0.7119], ["Hf", 0.8802, 0.8254, 0.6231], ["Hf", 0.8064, 0.9841, 0.902], ["Hf", 0.3185, 0.328, 0.8755], ["Si", 0.3449, 0.4572, 0.6989], ["Si", 0.2017, 0.1595, 0.9355], ["Hf", 0.8533, 0.6875, 0.8359], ["Si", 0.5225, 0.4342, 0.8795], ["Hf", 0.304, 0.2002, 0.5708], ["O", 0.2857, 0.361, 0.8094], ["O", 0.77, 0.9086, 0.5857], ["O", 0.8631, 0.6675, 0.5024], ["O", 0.2062, 0.1567, 0.6743], ["O", 0.9858, 0.2361, 0.6258], ["O", 0.9513, 0.8973, 0.7486], ["Hf", 0.7653, 0.5402, 0.6024], ["O", 0.4255, 0.1206, 0.539], ["Hf", 0.0245, 0.7908, 0.8979]]}, "structure_after_r2scan": {"lattice_angstrom": [[12.697, 0.0, 0.0], [0.0, 12.697, 0.0], [0.0, 0.0, 34.504]], "sites_fractional": [["Ga", 0.9809, 0.9915, 0.4595], ["In", 0.2889, 0.2717, 0.4554], ["Ga", 0.0319, 0.5508, 0.4522], ["In", 0.2583, 0.776, 0.4672], ["Ga", 0.4999, 0.9786, 0.4626], ["In", 0.6839, 0.2096, 0.4517], ["Ga", 0.5012, 0.4989, 0.4459], ["In", 0.6973, 0.6874, 0.4786], ["Sb", 0.1165, 0.3754, 0.4185], ["Sb", 0.3907, 0.1173, 0.4119], ["Sb", 0.1105, 0.8735, 0.417], ["Sb", 0.3802, 0.6439, 0.4146], ["Sb", 0.6151, 0.3707, 0.4032], ["Sb", 0.8712, 0.1282, 0.4179], ["Sb", 0.6195, 0.8486, 0.4211], ["Sb", 0.8749, 0.6453, 0.4162], ["Ga", 0.0008, 0.2517, 0.3694], ["In", 0.2445, 0.0, 0.3693], ["Ga", 0.9966, 0.7488, 0.3672], ["In", 0.2511, 0.5021, 0.3706], ["Ga", 0.4921, 0.2444, 0.364], ["In", 0.7443, 0.9885, 0.3714], ["Ga", 0.502, 0.7519, 0.3675], ["In", 0.7621, 0.5084, 0.3677], ["Sb", 0.1164, 0.125, 0.322], ["Sb", 0.3836, 0.375, 0.322], ["Sb", 0.1164, 0.625, 0.322], ["Sb", 0.3836, 0.875, 0.322], ["Sb", 0.6164, 0.125, 0.322], ["Sb", 0.8836, 0.375, 0.322], ["Sb", 0.6164, 0.625, 0.322], ["Sb", 0.8836, 0.875, 0.322], ["Ga", 0.0, 0.0, 0.276], ["In", 0.25, 0.25, 0.276], ["Ga", 0.0, 0.5, 0.276], ["In", 0.25, 0.75, 0.276], ["Ga", 0.5, 0.0, 0.276], ["In", 0.75, 0.25, 0.276], ["Ga", 0.5, 0.5, 0.276], ["In", 0.75, 0.75, 0.276], ["Sb", 0.1164, 0.375, 0.23], ["Sb", 0.3836, 0.125, 0.23], ["Sb", 0.1164, 0.875, 0.23], ["Sb", 0.3836, 0.625, 0.23], ["Sb", 0.6164, 0.375, 0.23], ["Sb", 0.8836, 0.125, 0.23], ["Sb", 0.6164, 0.875, 0.23], ["Sb", 0.8836, 0.625, 0.23], ["Ga", 0.0, 0.25, 0.184], ["In", 0.25, 0.0, 0.184], ["Ga", 0.0, 0.75, 0.184], ["In", 0.25, 0.5, 0.184], ["Ga", 0.5, 0.25, 0.184], ["In", 0.75, 0.0, 0.184], ["Ga", 0.5, 0.75, 0.184], ["In", 0.75, 0.5, 0.184], ["Sb", 0.1164, 0.125, 0.138], ["Sb", 0.3836, 0.375, 0.138], ["Sb", 0.1164, 0.625, 0.138], ["Sb", 0.3836, 0.875, 0.138], ["Sb", 0.6164, 0.125, 0.138], ["Sb", 0.8836, 0.375, 0.138], ["Sb", 0.6164, 0.625, 0.138], ["Sb", 0.8836, 0.875, 0.138], ["Ga", 0.9995, 0.0017, 0.0922], ["In", 0.2495, 0.2483, 0.0894], ["Ga", 0.9977, 0.4994, 0.0927], ["In", 0.2358, 0.7656, 0.0943], ["Ga", 0.5034, 0.9948, 0.0906], ["In", 0.7555, 0.2503, 0.0887], ["Ga", 0.5004, 0.501, 0.0953], ["In", 0.7568, 0.7428, 0.0886], ["Sb", 0.1052, 0.3704, 0.0453], ["Sb", 0.3815, 0.1113, 0.0422], ["Sb", 0.1128, 0.8818, 0.0421], ["Sb", 0.3749, 0.63, 0.0587], ["Sb", 0.6258, 0.4053, 0.0456], ["Sb", 0.8939, 0.1208, 0.0434], ["Sb", 0.6102, 0.8653, 0.041], ["Sb", 0.8779, 0.6006, 0.0427], ["Ga", 0.008, 0.2441, 0.9926], ["In", 0.2727, 0.964, 0.9912], ["Ga", 0.0277, 0.7103, 0.0064], ["In", 0.2445, 0.5101, 0.0123], ["Ga", 0.5358, 0.2356, 0.019], ["In", 0.765, 0.9812, 0.0005], ["Ga", 0.4627, 0.744, 0.004], ["In", 0.6852, 0.555, 0.9846], ["O", 0.3632, 0.6378, 0.9274], ["Si", 0.3572, 0.0732, 0.8356], ["Hf", 0.0803, 0.5098, 0.8811], ["O", 0.0086, 0.5291, 0.5081], ["O", 0.9098, 0.7116, 0.7873], ["O", 0.4911, 0.3175, 0.7916], ["O", 0.9967, 0.7415, 0.6212], ["O", 0.3112, 0.2879, 0.5178], ["Si", 0.6101, 0.2845, 0.78], ["Hf", 0.6539, 0.4235, 0.522], ["Si", 0.0478, 0.1953, 0.594], ["O", 0.0446, 0.0116, 0.8059], ["O", 0.073, 0.6602, 0.6979], ["O", 0.0253, 0.258, 0.786], ["O", 0.6023, 0.2668, 0.5765], ["O", 0.8211, 0.1052, 0.7879], ["O", 0.0604, 0.4495, 0.8288], ["O", 0.7504, 0.698, 0.9715], ["O", 0.2153, 0.08, 0.5393], ["Si", 0.8867, 0.5562, 0.5236], ["O", 0.165, 0.9038, 0.6016], ["O", 0.5624, 0.0481, 0.5875], ["O", 0.0681, 0.9548, 0.6758], ["O", 0.6352, 0.2764, 0.7334], ["O", 0.3244, 0.8981, 0.6588], ["O", 0.1088, 0.1298, 0.8958], ["Hf", 0.6183, 0.8898, 0.554], ["O", 0.9751, 0.1383, 0.5605], ["Hf", 0.9603, 0.7351, 0.7313], ["Hf", 0.6714, 0.0071, 0.6308], ["O", 0.0948, 0.5028, 0.7507], ["Si", 0.1977, 0.2663, 0.6989], ["O", 0.6939, 0.7235, 0.7332], ["Hf", 0.839, 0.3696, 0.9211], ["O", 0.5314, 0.9993, 0.6688], ["O", 0.7041, 0.2622, 0.9215], ["Hf", 0.1991, 0.6471, 0.7422], ["O", 0.4597, 0.5442, 0.6118], ["O", 0.285, 0.3456, 0.6804], ["O", 0.8126, 0.3695, 0.5971], ["O", 0.9736, 0.9406, 0.9], ["Si", 0.7302, 0.8654, 0.8326], ["Si", 0.3163, 0.7702, 0.6701], ["O", 0.4408, 0.4973, 0.6821], ["Si", 0.4809, 0.594, 0.654], ["O", 0.4252, 0.7084, 0.6619], ["O", 0.2821, 0.4831, 0.5299], ["O", 0.2766, 0.759, 0.7135], ["O", 0.3272, 0.0753, 0.6133], ["Hf", 0.8485, 0.0272, 0.5576], ["O", 0.1609, 0.8448, 0.9255], ["O", 0.6818, 0.9554, 0.8048], ["Hf", 0.3949, 0.4902, 0.7946], ["O", 0.6923, 0.5157, 0.7308], ["O", 0.5129, 0.4822, 0.9218], ["Si", 0.6776, 0.1637, 0.9491], ["Hf", 0.0124, 0.8581, 0.8037], ["Hf", 0.5761, 0.1355, 0.5354], ["O", 0.6967, 0.3638, 0.7979], ["O", 0.5755, 0.1088, 0.9285], ["O", 0.0823, 0.3285, 0.6982], ["O", 0.1891, 0.8822, 0.53], ["O", 0.3683, 0.0741, 0.7884], ["O", 0.6583, 0.2698, 0.5072], ["O", 0.6297, 0.4619, 0.8598], ["O", 0.2705, 0.9968, 0.8553], ["Hf", 0.4409, 0.9607, 0.6223], ["O", 0.3972, 0.4101, 0.4696], ["O", 0.5092, 0.9595, 0.5185], ["O", 0.1503, 0.6259, 0.4681], ["O", 0.9939, 0.6484, 0.858], ["O", 0.8192, 0.3765, 0.8615], ["O", 0.9507, 0.9291, 0.5848], ["O", 0.1059, 0.0849, 0.6079], ["O", 0.2727, 0.7042, 0.523], ["O", 0.7383, 0.0933, 0.8713], ["Hf", 0.7406, 0.6438, 0.6862], ["O", 0.3651, 0.4153, 0.7443], ["O", 0.9021, 0.2824, 0.9625], ["Hf", 0.7194, 0.3894, 0.6962], ["O", 0.7732, 0.0757, 0.9493], ["O", 0.5232, 0.5756, 0.7848], ["O", 0.6495, 0.1787, 0.9948], ["O", 0.8632, 0.8593, 0.8323], ["O", 0.4191, 0.4603, 0.8546], ["O", 0.9622, 0.7451, 0.9584], ["O", 0.8908, 0.8047, 0.6847], ["Hf", 0.3404, 0.9801, 0.5285], ["Si", 0.7004, 0.0682, 0.7842], ["O", 0.8876, 0.3821, 0.7144], ["Si", 0.8342, 0.7579, 0.9461], ["O", 0.0941, 0.8419, 0.8527], ["O", 0.0277, 0.5057, 0.648], ["O", 0.8081, 0.8835, 0.9513], ["O", 0.3644, 0.4744, 0.9745], ["O", 0.2176, 0.2541, 0.7459], ["Hf", 0.2404, 0.7185, 0.9453], ["Hf", 0.2394, 0.7838, 0.5748], ["O", 0.6411, 0.1518, 0.6549], ["O", 0.6402, 0.7644, 0.5257], ["Hf", 0.3577, 0.228, 0.7738], ["O", 0.1465, 0.2652, 0.5803], ["O", 0.5671, 0.1108, 0.4745], ["O", 0.2479, 0.5454, 0.699], ["O", 0.7803, 0.6918, 0.6297], ["O", 0.7735, 0.1138, 0.5983], ["O", 0.8538, 0.7334, 0.8996], ["O", 0.7062, 0.0265, 0.5293], ["O", 0.6203, 0.3686, 0.6466], ["O", 0.7873, 0.5002, 0.6616], ["O", 0.9668, 0.9834, 0.5112], ["Hf", 0.1244, 0.3801, 0.7867], ["O", 0.5225, 0.6249, 0.9755], ["O", 0.5702, 0.8695, 0.6109], ["O", 0.7943, 0.2625, 0.6707], ["O", 0.8038, 0.4604, 0.5143], ["O", 0.6025, 0.6132, 0.6633], ["Si", 0.3718, 0.4019, 0.5166], ["O", 0.4736, 0.07, 0.8557], ["O", 0.8944, 0.5725, 0.57], ["Hf", 0.0889, 0.9863, 0.5578], ["Hf", 0.9698, 0.1206, 0.7777], ["Hf", 0.1939, 0.0137, 0.6478], ["O", 0.7013, 0.7442, 0.8197], ["O", 0.288, 0.5961, 0.7851], ["Hf", 0.592, 0.1545, 0.875], ["O", 0.1305, 0.199, 0.9709], ["O", 0.6475, 0.4903, 0.5746], ["O", 0.145, 0.6439, 0.5771], ["Hf", 0.7215, 0.2569, 0.6164], ["Si", 0.7346, 0.4315, 0.8353], ["O", 0.3166, 0.1977, 0.837], ["O", 0.9758, 0.4495, 0.9133], ["O", 0.8113, 0.9646, 0.6567], ["Si", 0.4368, 0.5527, 0.9495], ["O", 0.3723, 0.8767, 0.5739], ["Hf", 0.1693, 0.5826, 0.5243], ["O", 0.6283, 0.1678, 0.8021], ["O", 0.0957, 0.7596, 0.7661], ["O", 0.3484, 0.8139, 0.9785], ["Hf", 0.6647, 0.6209, 0.7737], ["Hf", 0.1425, 0.9774, 0.8884], ["O", 0.9501, 0.1184, 0.7179], ["Hf", 0.9441, 0.2518, 0.6851], ["Hf", 0.9985, 0.4944, 0.7037], ["Hf", 0.9291, 0.9642, 0.6968], ["O", 0.6077, 0.535, 0.4823], ["O", 0.2107, 0.4284, 0.8879], ["O", 0.238, 0.7254, 0.6358], ["O", 0.4352, 0.1844, 0.7259], ["O", 0.3846, 0.3091, 0.5979], ["O", 0.2305, 0.0376, 0.9394], ["O", 0.1617, 0.6543, 0.9899], ["O", 0.7713, 0.5474, 0.8169], ["O", 0.3513, 0.9261, 0.4744], ["O", 0.5021, 0.2987, 0.8808], ["Hf", 0.5112, 0.3977, 0.6005], ["O", 0.7553, 0.4797, 0.9413], ["O", 0.1329, 0.6474, 0.9102], ["Hf", 0.5638, 0.1264, 0.7046], ["O", 0.6627, 0.0555, 0.7398], ["O", 0.2822, 0.2368, 0.9171], ["O", 0.7081, 0.8867, 0.8777], ["O", 0.4839, 0.4138, 0.5383], ["Hf", 0.0961, 0.6397, 0.6357], ["O", 0.8848, 0.6031, 0.7169], ["Hf", 0.867, 0.8224, 0.6238], ["Hf", 0.8163, 0.9822, 0.9014], ["Hf", 0.3158, 0.328, 0.8713], ["Si", 0.3334, 0.4519, 0.7008], ["Si", 0.1877, 0.1617, 0.9315], ["Hf", 0.8511, 0.6769, 0.8379], ["Si", 0.5227, 0.4259, 0.88], ["Hf", 0.2944, 0.2034, 0.5725], ["O", 0.2733, 0.3698, 0.8103], ["O", 0.7568, 0.9075, 0.5865], ["O", 0.8446, 0.6606, 0.5023], ["O", 0.1919, 0.1523, 0.6783], ["O", 0.9814, 0.2352, 0.6307], ["O", 0.9427, 0.9013, 0.7489], ["Hf", 0.7817, 0.519, 0.6038], ["O", 0.4147, 0.1241, 0.5398], ["Hf", 0.026, 0.7653, 0.8989]]}, "definitions": "The barrier for holes is the channel's valence edge less the insulator's, and that for electrons is the insulator's conduction edge less the channel's. By our own rule, the glass's valence edge passes over one filled level for every 20 anions, which in oxides usually puts it 0.2 to 0.7 eV under the highest, and with nitrogen can put it further. Its conduction edge passes over up to as many empty levels that are spread over fewer than ten atoms.", "notes_on_the_results": {"caveats": ["The channel has next to no gap in this calculation, and any that the real one has would lower the barrier for electrons."]}, "run_times": ["r²SCAN and HSE06 on the channel's crystal in our DFT code (8 atoms): 296 s on 16 vCPUs (Intel Xeon).", "melt, quench and vibrations of the glass with PET-MAD, 6 runs (102 atoms): 1,969 to 2,621 s each on 4 vCPUs (AMD EPYC).", "r²SCAN relaxation of the glass in our DFT code, 6 runs (102 atoms): 174 to 953 s each on 16 vCPUs (AMD EPYC, Intel Xeon).", "levels of the glass in our DFT code, once with HSE06 and twice with dielectric-dependent PBE0, 6 runs (102 atoms): 341 to 704 s each on 16 vCPUs (AMD EPYC, Intel Xeon).", "melt and quench of the insulator on the channel with PET-MAD, 10 runs (271 atoms): 884 to 1,641 s each on 16 vCPUs (AMD EPYC, Intel Xeon).", "r²SCAN relaxation of the stack in our DFT code, 10 runs (271 atoms): 520 to 1,598 s each on 16 vCPUs (AMD EPYC, Intel Xeon)."]}